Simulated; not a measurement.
{"formula": "Tl6I5Cl", "space_group": "C2/m", "property": "Bader charges", "method": {"name": "r²SCAN+rVV10, with Bader's analysis of the density", "program": "our DFT code", "known_error": "In our tests on over 100 crystals, our DFT code's and VASP's mean charges of an element differed by 0.01 e in the median, and by about 0.3 e at most, in perchlorates, where our DFT code's match a calculation with all the electrons."}, "notes": ["A Bader charge is not an oxidation state: in a salt it's usually smaller, and in an alloy it also counts how the atoms share the space.", "Our own script averages the atoms' charges, and gives any maximum of the density on a bond between two like atoms of a non-metal or metalloid to those atoms.", "The values leave out spin–orbit coupling.", "The remaining notes are on the crystal's structure and ground state.", "Without spin–orbit coupling, the gap in r²SCAN+rVV10 of a halide of Tl or Pb is typically about 10% too narrow.", "With spin–orbit coupling a gap in r²SCAN+rVV10 is usually too narrow, so it needn't be nearer the real one than the gap without."], "values": {"mean_charges_e": {"Tl": 0.61, "I": -0.59, "Cl": -0.73}, "mean_basin_volumes_Å3": {"Tl": 33.4, "I": 49.3, "Cl": 33.2}}, "structure": {"cell": {"a": 8.292, "b": 14.729, "c": 8.393, "beta": 110.39}, "sites": [["Tl", "4i", 0.2755, 0, 0.7506], ["Tl", "8j", 0.2313, 0.343, 0.7338], ["I", "2a", 0, 0, 0], ["I", "4g", 0, 0.3182, 0], ["I", "4h", 0, 0.1593, 0.5], ["Cl", "2d", 0, 0.5, 0.5]], "relaxed_in": "r²SCAN+rVV10", "starting_structure": "a calculated one from the Alexandria database"}, "ground_state": {"method": "r²SCAN+rVV10", "program": "our DFT code", "energy_above_hull_meV_per_atom": 29, "magnetic_order": "none"}, "run_times": {"this_property": ["Our DFT code, r²SCAN+rVV10 single point with Bader charges (12 atoms, 100 k-points): 22 s on 16 vCPUs (Intel Xeon)."]}}